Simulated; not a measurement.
{"formula": "CaPd3As", "space_group": "Imma", "property": "orbital make-up of the electronic states", "method": {"name": "r²SCAN, with Löwdin's projections of the states", "program": "our DFT code", "known_error": "In our tests on 61 crystals, our DFT code and VASP agreed within 0.05 eV on a centre and 1 point on a share nine times in ten, but another choice of orbitals often changes a share by 10 to 60% of itself, and typically moves a centre by 0.1 eV, or by 0.3 for an early metal's d and 0.7 for a metal's p."}, "notes": ["Our DFT code projects the states on free atoms' orbitals, made orthogonal by Löwdin's method, and our own script averages over energy, so counts and shares are approximate.", "A shell's centre is the mean energy of the middle 80% of its filled states, over all its element's atoms, and its marks are the means around their 10% and 90% points. Its count includes its share of the bonds, so a formally empty shell has one too.", "Energies are from the Fermi level, and states are counted down to −12 eV, or −17 for As 4s and As 4p. A shell may have gaps between its marks, so its centre is a mean and needn't be a level. Weight in a distant band can pull a mark far out, and the centre too.", "Densities of states are of both spins, and are converged to about 5%, except beside narrow peaks and in dips. Those at the Fermi level are averaged over about 0.1 eV, so beside a steep edge they take in its tail.", "The rest of the states lies in shells that aren't named, such as most elements' outer s, or in no orbital, as between the atoms. Most metals' empty p shells aren't projected on, so their neighbours' counts and shares take in part of that weight.", "The empty d shell of Ca is projected on for the shares, and not for the counts.", "The d shell of Ca is wide enough to take in part of the neighbours' states, so its weight at the Fermi level can be too high."], "values": {"filled_shells": {"Pd 4d": {"electrons_per_atom": 9.4, "centre_eV": -3.02, "lower_mark_eV": -4.7, "upper_mark_eV": -1.5}, "As 4s": {"electrons_per_atom": 1.6, "centre_eV": -12.04, "lower_mark_eV": -12.5, "upper_mark_eV": -6.7}, "As 4p": {"electrons_per_atom": 3.8, "centre_eV": -4.08, "lower_mark_eV": -6.2, "upper_mark_eV": -0.7}}, "states_at_the_fermi_level_per_eV_per_atom": 0.3, "mean_states_per_eV_per_atom_in_ranges_from_the_fermi_level": {"−1.5 to 0 eV": 0.52, "−0.3 to 0 eV": 0.28, "0 to 0.3 eV": 0.29, "0 to 1.5 eV": 0.38}, "shares_at_the_fermi_level_percent": {"Pd 4d": 37, "As 4p": 24, "Ca 3d": 9, "As 4s": 2, "the rest": 27}, "states_at_the_fermi_level_per_eV_per_atom_of_its_element": {"Ca 3d": 0.14, "Pd 4d": 0.19, "As 4s": 0.036, "As 4p": 0.37}}, "structure": {"cell": {"a": 5.463, "b": 8.093, "c": 8.417}, "sites": [["Ca", "4e", 0, 0.25, 0.4947], ["Pd", "4e", 0, 0.25, 0.8384], ["Pd", "8g", 0.25, 0.0411, 0.25], ["As", "4a", 0, 0, 0]], "relaxed_in": "r²SCAN", "starting_structure": "a calculated one from the Alexandria database"}, "ground_state": {"method": "r²SCAN", "program": "our DFT code", "energy_above_hull_meV_per_atom": 80, "magnetic_order": "none"}, "notes_on_the_results": {"notes": ["Within 1.5 eV of the Fermi level the density of states, per eV and atom and averaged over about 0.1 eV, is highest (0.86) at the lower end of that range. Within 1.5 eV of the Fermi level it is lowest (0.27) at −0.20 eV."]}, "run_times": {"this_property": ["Our DFT code, r²SCAN single point with density of states, 2 runs (10 atoms, 8×8×8 k-mesh, 14×14×14 k-mesh for the density of states): 40 to 53 s each on 16 vCPUs.", "Of these, the runs added for the analysis of the shells (methods run: r²SCAN) used 14 vCPU-minutes.", "Of these, the runs added for the analysis of the Fermi level (methods run: r²SCAN) used 11 vCPU-minutes.", "A calculation may also rest on runs that weren't added for it."]}}